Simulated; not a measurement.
{"formula": "Ca2ScHfO6", "space_group": "P2_1/c", "property": "relaxed structure and formation energy", "method": {"name": "r²SCAN", "program": "dft", "known_error": "On oxides and halides in our tests, it missed measured formation enthalpies by 0.07 eV per atom and volumes by 1% on average. Its competing phases and elements may have used any of our builds. Put on one zero, their energies agreed within 0.13 meV per atom in nine of ten, but about one magnetic run in fifty ended in another state."}, "notes": ["A learned potential took the relaxation's first steps, and DFT finished it. No distortion of lower symmetry was looked for, except any that an order of spins or orbitals brings, so the crystal may be unstable against one.", "The values with spin–orbit coupling rest on a further run, with no atom moved and the spins started along c. All the others leave it out.", "The hull is built from a list of measured and predicted phases of these elements, in the same method. Most of those were relaxed by a learned potential and then loosely by DFT, which in a few left the potential's cell as it was.", "In our tests the cohesive energies of 22 transition metals missed by 0.4 eV per atom on average, and a compound carries its elements' errors in proportion.", "The states at the Fermi level are averaged over about 0.1 eV.", "A label such as O1 counts that element's sites, in the structure's order.", "The formation energy is relative to fcc Ca, hcp Sc (ferromagnetic in r²SCAN, unlike the real metal; the moments lower that metal by about 40 meV per Sc atom), hcp Hf and O₂ molecules.", "Our list of phases has no other structure of this formula, so none was compared.", "r²SCAN can give a metal moments that are too large, or that the real one lacks, and can choose the wrong order."], "caution": "Some of these results are doubtful; see the notes after them.", "values": {"formation_energy_eV_per_atom": -3.33, "energy_above_hull_meV_per_atom": 113, "cohesive_energy_eV_per_atom": 6.49, "band_gap_eV": 0.0, "states_at_fermi_level_per_eV_per_atom": 0.73, "unenhanced_sommerfeld_coefficient_mJ_per_K2_per_mol_of_atoms": 1.72, "density_g_per_cm3": 5.24, "volume_Å3_per_atom": 12.67, "magnetic_order": "ferromagnetic", "kind_of_order_is_decided_in_this_method": false, "net_moment_μB_per_formula_unit": 1.0, "formation_energy_with_spin_orbit_eV_per_atom": -3.33, "band_gap_with_spin_orbit_eV": 0.0, "states_at_fermi_level_with_spin_orbit_per_eV_per_atom": 0.74, "dimensions_of_bonding": 3, "is_polar": false, "nearest_neighbours_Å": {"Hf–O": 2.07, "Sc–O": 2.1, "Ca–O": 2.32}, "neighbours": {"Ca": "8 O at 2.32 to 2.91 Å [1 more O at 3.37 Å]", "Sc": "6 O (4 at 2.10 and 2 at 2.11 Å) [ScO₆ octahedron, angles 87 to 93°]", "Hf": "6 O (2 at 2.07 and 4 at 2.08 Å) [HfO₆ octahedron]", "O1": "1 Hf at 2.08 Å, 1 Sc at 2.10 Å (Hf–O–Sc 147°) and 3 Ca (1 at 2.37, 1 at 2.57 and 1 at 2.84 Å)", "O2": "1 Hf at 2.08 Å, 1 Sc at 2.11 Å (Hf–O–Sc 146°) and 3 Ca (1 at 2.36, 1 at 2.54 and 1 at 2.91 Å)", "O3": "1 Hf at 2.07 Å, 1 Sc at 2.10 Å and 2 Ca at 2.32 and 2.43 Å"}, "shortest_distances_of_other_pairs_Å": {"Ca–Sc": 3.23, "Ca–Hf": 3.25, "Ca–Ca": 3.88, "Sc–Hf": 3.94}, "lowest_mixture_of_other_formulas": [{"formula": "CaHfO3", "space_group": "Pnma", "share_of_atoms": 0.5, "formation_energy_eV_per_atom": -3.654, "structure_is_from": "the Materials Project"}, {"formula": "CaSc2O4", "space_group": "Pnma", "share_of_atoms": 0.35, "formation_energy_eV_per_atom": -3.692, "structure_is_from": "the Materials Project"}, {"formula": "CaO2", "space_group": "C2/c", "share_of_atoms": 0.15, "formation_energy_eV_per_atom": -2.161, "structure_is_from": "OQMD"}], "energy_above_that_mixture_meV_per_atom": 113}, "structure": {"cell": {"a": 5.577, "b": 5.773, "c": 9.614, "beta": 125.04}, "sites": [["Ca", "4e", 0.2302, 0.0549, 0.7481], ["Sc", "2a", 0, 0, 0], ["Hf", "2d", 0.5, 0, 0.5], ["O", "4e", 0.1469, 0.2049, 0.4416], ["O", "4e", 0.2358, 0.7092, 0.4378], ["O", "4e", 0.3649, 0.0432, 0.2513]], "relaxed_in": "r²SCAN", "before_relaxation": {"source": "a calculated one from the Alexandria database", "space_group": "P2_1/c", "cell": {"a": 5.607, "b": 5.794, "c": 9.73, "beta": 124.82}, "sites": [["Ca", "4e", 0.2311, 0.0527, 0.7481], ["Sc", "2a", 0, 0, 0], ["Hf", "2d", 0.5, 0, 0.5], ["O", "4e", 0.1486, 0.2037, 0.4438], ["O", "4e", 0.2389, 0.7087, 0.4399], ["O", "4e", 0.3615, 0.0411, 0.252]]}}, "notes_on_the_results": {"notes": ["A rougher run with slight opposed spins ended close enough in energy to parallel spins that those may not be the lowest, so the kind of order isn't decided.", "Through its 8 O, Ca shares faces with 1 Sc and 1 Hf, edges with 4 Ca, 2 Sc and 2 Hf, and corners with 6 Ca, 1 Sc and 1 Hf. Through its 6 O, Sc shares faces with 2 Ca, edges with 4 Ca, and corners with 2 Ca and 6 Hf. Through its 6 O, Hf shares faces with 2 Ca, edges with 4 Ca, and corners with 2 Ca and 6 Sc.", "The crystal's carriers and moments are those of holes in its anions' p bands. A functional without exact exchange spreads such holes too far, and so can a hybrid on the same symmetric structure. A real crystal would probably trap them, on single anions or in bonds between two, and not be a magnetic metal."]}, "run_times": {"relaxation_and_ground_state": ["The learned potential PET-MAD, first guess at the structure, which DFT may not use (20 atoms): 9 s on 4 vCPUs (Intel Xeon).", "r²SCAN single point, 2 runs (20 atoms): 17 s (36 k-points, spin-polarised) and 42 s (96 k-points, light settings) on 4 vCPUs.", "r²SCAN single point, 35 runs: from 9 s (20 atoms, 96 k-points, spin-polarised, light settings) to 83 s (40 atoms, 54 k-points, spin-polarised, light settings) on 16 vCPUs (AMD EPYC), summing to 15 min.", "r²SCAN relaxation, 2 runs (20 atoms): 26 s (350 k-points, 5 steps) and 32 s (150 k-points, spin-polarised, 6 steps) on 16 vCPUs (AMD EPYC).", "r²SCAN single point with band energies, 2 runs (20 atoms, 350 k-points, spin-polarised): 27 s (bands at 5 k-points) and 52 s (bands at 226 k-points) on 16 vCPUs (AMD EPYC).", "r²SCAN single point with density of states (20 atoms, 72 k-points, 576-point k-mesh for the density of states, spin-polarised): 24 s on 16 vCPUs (AMD EPYC).", "r²SCAN+SOC single point with density of states (20 atoms, 72 k-points, 576-point k-mesh for the density of states): 2.4 min on 16 vCPUs (AMD EPYC).", "Together these used 5.5 vCPU-hours."]}}